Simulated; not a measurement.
{"formula": "V2O5", "space_group": "Pnma", "property": "relaxed structure and formation energy", "method": {"name": "r²SCAN+rVV10", "program": "dft", "known_error": "On layered crystals in our tests, it missed measured formation enthalpies by 0.08 eV per atom and volumes by 1.9% on average. Its competing phases and elements may have used one too. Put on one zero, their energies agreed within 0.13 meV per atom in nine of ten, but about one magnetic run in fifty ended in another state."}, "notes": ["The hull is built from a list of measured and predicted phases of these elements, in the same method. Most of those were relaxed by a learned potential and then loosely by DFT, which in a few left the potential's cell as it was.", "In our tests the cohesive energies of 22 transition metals missed by 0.4 eV per atom on average, and a compound carries its elements' errors in proportion.", "A label such as V1 counts that element's sites, in the structure's order.", "The formation energy is relative to bcc V and O₂ molecules.", "The relaxed crystal is itself among the listed phases, one from the Materials Project.", "In our tests on thirteen oxides of pentavalent V, the gap in r²SCAN was from 13% narrower than the measured one to 30% wider, and more often wider."], "structure": {"cell": {"a": 9.897, "b": 3.555, "c": 9.849}, "sites": [["V", "4c", 0.0703, 0.25, 0.1064], ["V", "4c", 0.374, 0.25, 0.0168], ["O", "4c", 0.0711, 0.25, 0.5372], ["O", "4c", 0.2441, 0.25, 0.1437], ["O", "4c", 0.2882, 0.25, 0.8826], ["O", "4c", 0.4359, 0.25, 0.544], ["O", "4c", 0.4955, 0.25, 0.2523]], "relaxed_in": "r²SCAN+rVV10", "before_relaxation": {"source": "a calculated one from the Materials Project", "space_group": "Pnma", "cell": {"a": 9.984, "b": 3.572, "c": 9.972}, "sites": [["V", "4c", 0.0704, 0.25, 0.1048], ["V", "4c", 0.3748, 0.25, 0.0154], ["O", "4c", 0.0709, 0.25, 0.5355], ["O", "4c", 0.2441, 0.25, 0.1398], ["O", "4c", 0.2902, 0.25, 0.8801], ["O", "4c", 0.4366, 0.25, 0.5433], ["O", "4c", 0.4961, 0.25, 0.2534]]}}, "values": {"formation_energy_eV_per_atom": -2.48, "energy_above_hull_meV_per_atom": 26, "cohesive_energy_eV_per_atom": 5.93, "band_gap_eV": 2.33, "gap_is_direct": false, "least_direct_gap_eV": 2.46, "density_g_per_cm3": 3.49, "volume_Å3_per_atom": 12.38, "magnetic_order": "none", "dimensions_of_bonding": 2, "is_polar": false, "nearest_neighbours_Å": {"V–O": 1.57}, "neighbours": {"V1": "5 O at 1.58 to 1.99 Å [distorted VO₅ square pyramid]", "V2": "5 O (1 at 1.57 and 4 at 1.79 to 2.02 Å) [distorted VO₅ square pyramid; 1 more O at 2.61 Å]", "O1 and O4": "3 V at 1.87 to 2.02 Å", "O2": "2 V at 1.76 and 1.79 Å (124° apart)", "O3 and O5": "1 V at 1.57 to 1.58 Å"}, "shortest_distances_of_other_pairs_Å": {"V–V": 3.08}, "lowest_mixture_of_other_formulas": [{"formula": "V3O7", "space_group": "I4/mmm", "share_of_atoms": 0.952, "formation_energy_eV_per_atom": -2.563, "structure_is_from": "the Materials Project"}, {"formula": "O2", "space_group": "C2/m", "share_of_atoms": 0.048, "formation_energy_eV_per_atom": -0.068, "structure_is_from": "the Materials Project"}], "energy_above_that_mixture_meV_per_atom": -36}, "measured": ["Measured on V2O5 (Pmmn): band gap 2.2 eV.", "Measured on V2O5 (Pmmn): cohesive energy 5.68 eV per atom (atomization enthalpy at 298 K, from measured heats, thermochemical cycle).", "Measured on V2O5 (orthorhombic, Pmmn): cohesive energy 3802 kJ/mol (atomization energy at 0 K).", "Measured on V2O5 (Pmmn): cohesive energy 5.56 eV per atom.", "Measured on V2O5 (Pmmn): density 3.36 g/cm³ (293 K).", "Measured on V2O5 (Pmmn): density 3.357 g/cm³.", "Measured on V2O5 (orthorhombic, Pmmn): formation enthalpy -1551 kJ/mol (298 K).", "Measured on V2O5 (Pmmn): formation enthalpy -1600 kJ/mol (298 K).", "Measured on V2O5 (Pmmn): formation enthalpy -373 kcal/mol (298 K).", "Measured on V2O5 (Pmmn): optical gap 2.31 eV (powder, diffuse reflectance).", "Measured on V2O5 (orthorhombic layered (Pmmn)): optical gap 2.38 eV (optical reflectance).", "Measured on V2O5 (Pmmn): smallest direct gap 2.3 eV (powder, diffuse reflectance).", "Measured on V2O5 (Pmmn): volume 12.65 Å³/atom (diffraction).", "Measured on V2O5 (Pmmn): volume 12.80 Å³/atom (292 K, diffraction)."], "notes_on_the_results": {"notes": ["DFT reaches this structure both by itself and after a learned potential has taken the relaxation's first steps. No distortion of lower symmetry was looked for, except any that an order of spins or orbitals brings, so the crystal may be unstable against one.", "Through its 5 O, each V shares edges with 2 V, and corners with 3 V (V–O–V 124 to 144°).", "The strongest bonds, judged by their lengths, form layers, and the shortest contact between those is V–O at 2.61 Å. The longer bonds between the layers would make it count as three-dimensional if all were about 0.1 Å shorter, so calling it layered says little about how firmly the layers hold.", "The crystal lies 26 meV per atom above another structure of this formula, one from our own calculations in space group P4/n. That structure has a formation energy of −2.507 eV per atom and 12.1 Å³ per atom, and is listed with 14 atoms in its primitive cell. On its own mesh of k-points, that structure's gap is 1.6 eV in r²SCAN+rVV10.", "Another structure of this formula, a measured one (COD 2020756) in space group Pmmn, lies 13 meV per atom below the crystal.", "No moments survive from a start with parallel spins.", "The band gap is indirect, from a point near k = (0, 0.32, 0.45) to Γ. The least direct gap lies at a point near k = (0, 0, 0.33). Here k is in the reciprocal axes of the conventional cell."]}, "run_times": {"relaxation_and_ground_state": ["r²SCAN+rVV10 single point, 3 runs (28 atoms): from 17 s (108 k-points) to 58 s (32 k-points, spin-polarised) on 4 vCPUs, summing to 1.9 min.", "r²SCAN+rVV10 relaxation, 3 runs (28 atoms): from 12 s (32 k-points, 2 steps) to 45 s (32 k-points, 9 steps) on 4 vCPUs, summing to 71 s.", "r²SCAN+rVV10 single point with band energies, 3 runs (28 atoms, 32 k-points): from 7 s (bands at 20 k-points) to 13 s (bands at 67 k-points) on 16 vCPUs (AMD EPYC), summing to 29 s.", "Together these used 20 vCPU-minutes."]}}